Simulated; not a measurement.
{"formula": "CaFeTeO6", "space_group": "P312", "property": "magnetic ground state among collinear orders", "method": {"name": "r²SCAN+U (U = 2.5 eV on Fe)", "program": "dft", "known_error": "On oxides and halides with a U in our tests, it told rightly whether a magnet has a net moment or is an antiferromagnet in 158 of 184, missed measured ordered moments by 0.3 μB on average, and gave an order to 10 of 11 that really have none. Its competing phases and elements may have used one too. Put on one zero, their energies agreed within 0.13 meV per atom in nine of ten, but about one magnetic run in fifty ended in another state."}, "notes": ["The moments are spins alone, and a site's is that within a sphere whose radius is about 0.4 of its atom's shortest bond.", "The values with spin–orbit coupling rest on a further run, with no atom moved and the spins started along c. All the others leave it out.", "In our tests on oxides, the gap in r²SCAN with a U missed measured ones by 0.5 eV on average, and was about as often too wide as too narrow."], "caution": "Some of these results are doubtful; see the notes after them.", "structure": {"cell": {"a": 5.108, "c": 5.048}, "sites": [["Ca", "1a", 0, 0, 0], ["Fe", "1d", "1/3", "2/3", 0.5], ["Te", "1f", "2/3", "1/3", 0.5], ["O", "6l", 0.3739, 0.0032, 0.7125]], "relaxed_in": "r²SCAN+U (U = 2.5 eV on Fe)", "starting_structure": "a calculated one, made by putting other elements into a structure from the Materials Project or the Crystallography Open Database and relaxing it with the learned potential PET-OMat"}, "values": {"magnetic_order": "ferromagnetic", "kind_of_order_is_decided_in_this_method": false, "net_moment_μB_per_formula_unit": 4.0, "magnetisation_T": 0.41, "site_moments_μB": {"Fe": 3.39, "O": [0.1, 0.03, -0.02]}, "with_spin_orbit": {"sizes_of_spin_moments_μB": {"Fe": 3.39}, "net_spin_moment_μB_per_formula_unit": 4.0}, "without_it_on_the_same_k_points": {"sizes_of_spin_moments_μB": {"Fe": 3.39}, "net_spin_moment_μB_per_formula_unit": 4.0}, "list_of_orders_from_another_structure_or_filling": [{"order": "parallel spins", "energy_meV_per_magnetic_atom": 0}, {"order": "spins opposed in 1/3 of the Fe–Fe pairs at 5.05 Å and none at 5.22 Å", "energy_meV_per_magnetic_atom": 0.3}, {"order": "spins opposed in 1/3 of the Fe–Fe pairs at 5.05 Å and all at 5.22 Å", "energy_meV_per_magnetic_atom": 1.3}, {"order": "spins opposed in all of the Fe–Fe pairs at 5.05 Å and none at 5.22 Å", "energy_meV_per_magnetic_atom": 2.6}]}, "ground_state": {"method": "r²SCAN+U", "program": "dft", "energy_above_hull_meV_per_atom": 33}, "notes_on_the_results": {"notes": ["By their coarse meshes of k-points, the list's energies can be several meV off.", "The runs in the list of orders had another structure, spin state or filling of the orbitals than the ground state, so their energies don't measure the coupling of its spins.", "The magnetic order is undecided, since the lowest states are too close to rank with confidence. One of them has opposed spins and no net moment, and the values are for another.", "This is the lowest state found from 14 collinear starts. The list's distances and energies, per Fe, are from rougher runs with fewer k-points, on one structure close to the final one. With the two compared states relaxed and with the full k-points, the best other state lies 0.3 meV per Fe higher. In the rougher runs, an opposed order at +2.6 meV per Fe has a gap in r²SCAN+U that is 0.26 eV wider than parallel spins'. The list leaves out further states, from +3.1 up.", "Parallel spins gain 108 meV per Fe on leaving the crystal's symmetry, under which the electrons share a degenerate level's orbitals equally. That comes from filling some of those orbitals rather than others, together with the distortion, and mostly from the filling if the atoms hardly move.", "A distortion to a lower symmetry strains the crystal by up to 2.7% and shifts atoms by up to 0.07 Å, which is averaged out in the structure that is given. Before that averaging, Fe has 6 O (2 at 1.88, 2 at 1.89 and 2 at 2.07 Å).", "The electrons with a U may settle in several states, and this is the lowest that a search found in this cell."]}}